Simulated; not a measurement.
{"formula": "Au7Ga2", "space_group": "P-62m", "property": "electric field gradients and quadrupole couplings", "method": {"name": "r²SCAN", "program": "dft", "known_error": "These runs use's own PAW data, which differ from the ground state's."}, "notes": ["The gradients are for atoms at rest. Vzz is the tensor's principal value of largest size. A coupling is the size of eQVzz/h, for the isotope's tabulated quadrupole moment Q (Stone, IAEA, INDC(NDS)-0833, 2021). A site's number counts its element's sites in the structure's order.", "Spin–orbit coupling is left out, which can move the gradients at and beside Au. In our tests it moved some heavy elements' by next to nothing, and Bi's in Bi₂Se₃ by over half."], "caution": "Some of these results are doubtful; see the notes after them.", "values": {"sites": {"Au1": {"Vzz_1e21_V_per_m2": 15.1, "asymmetry": 0.0, "Vzz_axis": "along c (towards a neighbouring Ga)", "isotope": "197Au", "quadrupole_coupling_size_MHz": 199, "highest_NQR_line_MHz": 99.7}, "Au2": {"Vzz_1e21_V_per_m2": 12.9, "asymmetry": 0.0, "Vzz_axis": "along c (towards a neighbouring Ga)", "isotope": "197Au", "quadrupole_coupling_size_MHz": 171, "highest_NQR_line_MHz": 85.4}, "Au3": {"Vzz_1e21_V_per_m2": 12.4, "asymmetry": 0.61, "Vzz_axis": "at right angles to c", "isotope": "197Au", "quadrupole_coupling_size_MHz": 164, "highest_NQR_line_MHz": 87.1}, "Au4": {"Vzz_1e21_V_per_m2": 11.5, "asymmetry": 0.76, "Vzz_axis": "at right angles to c", "isotope": "197Au", "quadrupole_coupling_size_MHz": 152, "highest_NQR_line_MHz": 82.8}, "Au5": {"Vzz_1e21_V_per_m2": -4.33, "asymmetry": 0.95, "Vzz_axis": "at 78° to its shortest bond (to Ga)", "isotope": "197Au", "quadrupole_coupling_size_MHz": 57.3, "highest_NQR_line_MHz": 32.7}, "Au6": {"Vzz_1e21_V_per_m2": 6.97, "asymmetry": 0.34, "Vzz_axis": "at right angles to c", "isotope": "197Au", "quadrupole_coupling_size_MHz": 92.1, "highest_NQR_line_MHz": 47.0}, "Ga1": {"Vzz_1e21_V_per_m2": 2.82, "asymmetry": 0.0, "isotope": "69Ga", "quadrupole_coupling_size_MHz": 11.7, "highest_NQR_line_MHz": 5.83}, "Ga2": {"Vzz_1e21_V_per_m2": 5.51, "asymmetry": 0.0, "isotope": "69Ga", "quadrupole_coupling_size_MHz": 22.8, "highest_NQR_line_MHz": 11.4}}}, "structure": {"cell": {"a": 7.724, "c": 8.97}, "sites": [["Au", "1a", 0, 0, 0], ["Au", "2d", "1/3", "2/3", 0.5], ["Au", "3f", 0.3694, 0, 0], ["Au", "3g", 0.7278, 0, 0.5], ["Au", "6i", 0.3569, 0, 0.33], ["Au", "6i", 0.6828, 0, 0.168], ["Ga", "2e", 0, 0, 0.3045], ["Ga", "4h", "1/3", "2/3", 0.1904]], "relaxed_in": "r²SCAN", "starting_structure": "a measured one from the Crystallography Open Database"}, "ground_state": {"method": "r²SCAN", "program": "dft", "energy_above_hull_meV_per_atom": 27, "magnetic_order": "none"}, "notes_on_the_results": {"notes": ["At Au3, a coarser mesh of k-points changes the gradient by 6%.", "At Au6, a coarser mesh of k-points changes the gradient by 12%.", "By Löwdin's projections in the DFT code, Au1's d orbitals hold 9.70 electrons, and dxy + dx²−y² − (dxz + dyz)/2 − dz² is +0.06, with z along the axis of Vzz; Au2's d orbitals hold 9.72 electrons, and dxy + dx²−y² − (dxz + dyz)/2 − dz² is +0.05, with z along the axis of Vzz; Au3's d orbitals hold 9.73 electrons, and dxy + dx²−y² − (dxz + dyz)/2 − dz² is +0.01, with z along the axis of Vzz. These counts move charge from anions to cations, so they compare only between sites with like neighbours, and to about 0.03 electron. A positive imbalance makes Vzz more positive, but uneven p orbitals, which aren't counted, often outweigh it.", "The gradient at Au1, Au2, Au3, Au4, Au5 and Au6 is less sure than the known error says. Those of linear gold(I) were 11 to 38% too small, and those of square-planar gold(III) up to 1.9 mm/s off, most of all where the measured one is near zero.", "At Ga1 and Ga2, a coarser mesh of k-points may change the gradient by up to a quarter, or by 0.04 × 10²¹ V/m² where it is small.", "Where the asymmetry is near 1, Vzz's sign and axis say little."]}, "run_times": {"this_property": ["r²SCAN single point with electric field gradients (27 atoms, 294 k-points): 90 s on 4 vCPUs (Intel Xeon).", "r²SCAN single point with electric field gradients on a coarser k-mesh as a check (27 atoms, 135 k-points): 68 s on 4 vCPUs (Intel Xeon).", "r²SCAN single point (27 atoms, 294 k-points): 80 s on 16 vCPUs (AMD EPYC).", "Together these used 32 vCPU-minutes."]}}